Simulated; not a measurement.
{"formula": "Li4FeP6O18", "space_group": "P1", "property": "electric field gradients and quadrupole couplings", "method": {"name": "r²SCAN+U (U = 2.5 eV on Fe)", "program": "dft", "known_error": "In our tests on 74 crystals, none a known magnet or with a U, 83 quadrupole couplings lay typically 10% from the measured ones, but small ones can be far off, and in four salts with nearly degenerate d orbitals Fe's Mössbauer splittings were mostly 1.6 to 3 times too large."}, "notes": ["The gradients are for atoms at rest. Vzz is the tensor's principal value of largest size. A coupling is the size of eQVzz/h, for the isotope's tabulated quadrupole moment Q (Stone, IAEA, INDC(NDS)-0833, 2021). A site's number counts its element's sites in the structure's order.", "The gradients are those of the magnetic state, whose order, uneven filling of the orbitals or slight distortion can give a site a gradient or an asymmetry that the structure's symmetry forbids. Where it makes a site's atoms differ, the largest is given. An NQR line leaves out the hyperfine field of that order, which would split it.", "The remaining notes are on the crystal's structure and ground state.", "In our tests on oxides, the gap in r²SCAN with a U missed measured ones by 0.5 eV on average, and was about as often too wide as too narrow.", "r²SCAN+U can choose the wrong magnetic order, or give one to a crystal that really has none."], "caution": "The crystal's structure or ground state is in some doubt; see the notes after the results.", "structure": {"cell": {"a": 7.235, "b": 7.448, "c": 8.367, "alpha": 105.02, "beta": 104.68, "gamma": 112.88}, "sites": [["Li", "1a", 0, 0, 0], ["Li", "1a", 0.0727, 0.5059, 0.5054], ["Li", "1a", 0.2333, 0.9178, 0.7562], ["Li", "1a", 0.8234, 0.5431, 0.7144], ["Fe", "1a", 0.405, 0.3849, 0.0426], ["P", "1a", 0.2938, 0.7718, 0.0702], ["P", "1a", 0.4572, 0.1831, 0.3349], ["P", "1a", 0.5878, 0.8019, 0.6531], ["P", "1a", 0.6625, 0.1283, 0.0911], ["P", "1a", 0.7944, 0.7358, 0.4152], ["P", "1a", 0.9531, 0.1536, 0.6682], ["O", "1a", -0.0014, 0.3606, 0.6578], ["O", "1a", 0.1219, 0.7824, 0.935], ["O", "1a", 0.1182, 0.1389, 0.8088], ["O", "1a", 0.2588, 0.5626, 0.0719], ["O", "1a", 0.3061, 0.2192, 0.2029], ["O", "1a", 0.3509, 0.9274, 0.2714], ["O", "1a", 0.3616, 0.7539, 0.632], ["O", "1a", 0.521, 0.8804, 0.0492], ["O", "1a", 0.5229, 0.1788, 0.9616], ["O", "1a", 0.5295, 0.291, 0.5304], ["O", "1a", 0.5798, 0.6869, 0.4577], ["O", "1a", 0.675, 0.2371, 0.29], ["O", "1a", 0.7214, 0.63, 0.2175], ["O", "1a", 0.7214, 0.7588, 0.7893], ["O", "1a", 0.7228, 0.0487, 0.6839], ["O", "1a", 0.8834, 0.1753, 0.1037], ["O", "1a", 0.9058, 0.9893, 0.4739], ["O", "1a", 0.9426, 0.6899, 0.5393]], "relaxed_in": "r²SCAN+U (U = 2.5 eV on Fe)", "starting_structure": "a calculated one from the Alexandria database"}, "values": {"sites": {"Li1": {"Vzz_1e21_V_per_m2": 0.23, "asymmetry": 0.31, "Vzz_axis": "at 88° to its shortest bond (to O)", "isotope": "7Li", "quadrupole_coupling_size_MHz": 0.226, "highest_NQR_line_MHz": 0.115}, "Li2": {"Vzz_1e21_V_per_m2": 0.185, "asymmetry": 0.54, "Vzz_axis": "at 62° to its shortest bond (to O)", "isotope": "7Li", "quadrupole_coupling_size_MHz": 0.179, "highest_NQR_line_MHz": 0.094}, "Li3": {"Vzz_1e21_V_per_m2": 0.135, "asymmetry": 0.13, "Vzz_axis": "at 89° to its shortest bond (to O)", "isotope": "7Li", "quadrupole_coupling_size_MHz": 0.131, "highest_NQR_line_MHz": 0.066}, "Li4": {"Vzz_1e21_V_per_m2": 0.194, "asymmetry": 0.37, "Vzz_axis": "towards a neighbouring O", "isotope": "7Li", "quadrupole_coupling_size_MHz": 0.187, "highest_NQR_line_MHz": 0.096}, "Fe": {"Vzz_1e21_V_per_m2": 15.4, "asymmetry": 0.57}, "P1": {"Vzz_1e21_V_per_m2": -7.28, "asymmetry": 0.75}, "P2": {"Vzz_1e21_V_per_m2": -8.87, "asymmetry": 0.61}, "P3": {"Vzz_1e21_V_per_m2": -8.17, "asymmetry": 0.76}, "P4": {"Vzz_1e21_V_per_m2": -8.22, "asymmetry": 0.65}, "P5": {"Vzz_1e21_V_per_m2": -7.24, "asymmetry": 0.76}, "P6": {"Vzz_1e21_V_per_m2": -7.17, "asymmetry": 0.77}, "O1": {"Vzz_1e21_V_per_m2": 8.46, "asymmetry": 0.33, "isotope": "17O", "quadrupole_coupling_size_MHz": 5.24, "highest_NQR_line_MHz": 1.54}, "O2": {"Vzz_1e21_V_per_m2": 8.23, "asymmetry": 0.13, "isotope": "17O", "quadrupole_coupling_size_MHz": 5.09, "highest_NQR_line_MHz": 1.52}, "O3": {"Vzz_1e21_V_per_m2": 8.84, "asymmetry": 0.15, "isotope": "17O", "quadrupole_coupling_size_MHz": 5.47, "highest_NQR_line_MHz": 1.63}, "O4": {"Vzz_1e21_V_per_m2": 9.23, "asymmetry": 0.32, "isotope": "17O", "quadrupole_coupling_size_MHz": 5.71, "highest_NQR_line_MHz": 1.68}, "O5": {"Vzz_1e21_V_per_m2": 8.67, "asymmetry": 0.36, "isotope": "17O", "quadrupole_coupling_size_MHz": 5.36, "highest_NQR_line_MHz": 1.57}, "O6": {"Vzz_1e21_V_per_m2": 12.6, "asymmetry": 0.62, "isotope": "17O", "quadrupole_coupling_size_MHz": 7.8, "highest_NQR_line_MHz": 2.2}, "O7": {"Vzz_1e21_V_per_m2": 8.35, "asymmetry": 0.4, "isotope": "17O", "quadrupole_coupling_size_MHz": 5.17, "highest_NQR_line_MHz": 1.51}, "O8": {"Vzz_1e21_V_per_m2": 12.6, "asymmetry": 0.57, "isotope": "17O", "quadrupole_coupling_size_MHz": 7.82, "highest_NQR_line_MHz": 2.22}, "O9": {"Vzz_1e21_V_per_m2": 8.86, "asymmetry": 0.34, "isotope": "17O", "quadrupole_coupling_size_MHz": 5.48, "highest_NQR_line_MHz": 1.61}, "O10": {"Vzz_1e21_V_per_m2": 7.97, "asymmetry": 0.31, "isotope": "17O", "quadrupole_coupling_size_MHz": 4.93, "highest_NQR_line_MHz": 1.45}, "O11": {"Vzz_1e21_V_per_m2": 12.5, "asymmetry": 0.62, "isotope": "17O", "quadrupole_coupling_size_MHz": 7.73, "highest_NQR_line_MHz": 2.18}, "O12": {"Vzz_1e21_V_per_m2": 12.1, "asymmetry": 0.68, "isotope": "17O", "quadrupole_coupling_size_MHz": 7.47, "highest_NQR_line_MHz": 2.09}, "O13": {"Vzz_1e21_V_per_m2": 8.54, "asymmetry": 0.41, "isotope": "17O", "quadrupole_coupling_size_MHz": 5.29, "highest_NQR_line_MHz": 1.54}, "O14": {"Vzz_1e21_V_per_m2": 8.08, "asymmetry": 0.18, "isotope": "17O", "quadrupole_coupling_size_MHz": 5.0, "highest_NQR_line_MHz": 1.49}, "O15": {"Vzz_1e21_V_per_m2": 13.0, "asymmetry": 0.57, "isotope": "17O", "quadrupole_coupling_size_MHz": 8.02, "highest_NQR_line_MHz": 2.28}, "O16": {"Vzz_1e21_V_per_m2": 7.5, "asymmetry": 0.32, "isotope": "17O", "quadrupole_coupling_size_MHz": 4.64, "highest_NQR_line_MHz": 1.36}, "O17": {"Vzz_1e21_V_per_m2": 12.5, "asymmetry": 0.64, "isotope": "17O", "quadrupole_coupling_size_MHz": 7.72, "highest_NQR_line_MHz": 2.17}, "O18": {"Vzz_1e21_V_per_m2": 8.51, "asymmetry": 0.05, "isotope": "17O", "quadrupole_coupling_size_MHz": 5.27, "highest_NQR_line_MHz": 1.58}}}, "ground_state": {"method": "r²SCAN+U", "program": "dft", "energy_above_hull_meV_per_atom": 52, "magnetic_order": "ferromagnetic", "kind_of_order_is_decided_in_this_method": false}, "notes_on_the_results": {"notes": ["The remaining notes are on the crystal's structure and ground state.", "Started from a learned potential's guess instead, DFT relaxes the crystal into another form, with space group P1 and 12.32 Å³ per atom, which is 11 meV per atom lower, and which the energy above the hull doesn't count.", "The magnetic order is undecided, since the lowest states are too close to rank with confidence. The spins lie 7.2 Å or more apart and hardly couple, so they would be paramagnetic at all but the lowest temperatures.", "The electrons with a U may settle in several states, and this is the lowest that a search found in this cell."]}, "run_times": {"this_property": ["r²SCAN+U single point with electric field gradients (29 atoms, 128 k-points, spin-polarised): 3.0 min on 16 vCPUs (Intel Xeon)."]}}